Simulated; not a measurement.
{"defect": "interstitial O", "stack": "monoclinic ZrO₂(010) between TiN(001) electrodes with 5.5 more O per nm²", "series": ["Interstitial O, in a stack of monoclinic ZrO₂(010) between TiN(001) electrodes with 5.5 more O per nm², by its depth"], "model": "The clean cell has 300 atoms and an area of 108 Å², with sides of 10.7 and 10.8 Å. It repeats the electrode and the oxide with no vacuum, so it's a shorted capacitor with two interfaces, whose outer planes of metal are 22.0 Å apart. The electrode is 5 atomic planes of rock-salt TiN(001). It's strained by +3.3% and −2.3% in the plane, to fit the oxide, which has r²SCAN's lattice. The oxide has 6 O atoms beyond its formula for each interface. From interface 1 to 2, its planes of 8 cations have 14, 16, 16, 16, 16, 16, 16 and 14 O atoms before, between and after them. The learned potential PET-MAD annealed its faces from 2200 K, with springs that kept the electrode whole and the layers from mixing. r²SCAN took the lowest of 3 such stacks, tried 14 local disturbances on it (none of the last round lowered it by over 0.06 eV), and relaxed its atoms and period. It is one model, and a real interface has many structures.", "method": "Plane-wave PAW DFT, with waves that fade out about a cutoff of 510 eV and end at 561, a shifted 2×2×1 k-mesh and 0.2 eV of Gaussian smearing, extrapolated to none. The meta-GGA r²SCAN and the screened hybrid HSE06 each relaxed all the atoms, and the meta-GGA LAK is a single point on r²SCAN's structures. Each functional's last run had a search for lower electronic states, and a free spin unless a note says otherwise. A hybrid gives the oxide the widest gap of these, and is the least suited to the metal. The learned potential PET-MAD relaxed 42 starts at this site. r²SCAN relaxed 3 of the resulting forms, and then the lowest with its ions moved as for a higher and a lower charge. HSE06 began from r²SCAN's lowest, from any near rival of another charge, and with those moves if a level lay near the Fermi level. Before r²SCAN's lowest form was chosen, another learned potential relaxed 64 distortions of the best so far, and r²SCAN relaxed 1 of the new forms that it gave. The lattice is the clean stack's. Every formation energy includes r²SCAN's step to a 4×4×1 mesh, which is −0.03 eV. The oxide's band edges are its bulk's in the same functional, lined up by the potential at its inner atoms. The cell is neutral, so any charge on the defect comes from the electrodes, whose Fermi level sets it. Every value is for this cell's 9.2 × 10¹³ defects per cm², with no correction to a lone defect. Inside the oxide that density favours smaller charges, lowers a positive defect's levels and raises a negative one's. No value has vibrations or temperature.", "known_errors": "Against 10 measured barriers for electrons, in stacks with stoichiometric interfaces, HSE06 was 1.34 eV off on average (42% of their size), mostly too low. That failed our check, as it did no better between like cases than predicting no change. Against 8 measured barriers for electrons, in stacks with oxidised interfaces, HSE06 was 0.80 eV off on average (25% of their size), mostly too low. That failed our check, as it did no better between like cases than predicting no change. A defect's shift of the barrier had the measured sign in 9 of 9 cases in HSE06, as a median over sites, though 7 of those medians were under 0.1 eV. No formation energy or size of a shift was checked. Where this model's barriers differ from a real gate's, a defect inside the oxide can take another charge there, and its energy differs by about its charge times that. In r²SCAN, doubling the cell's area (at one k-point) lowered the formation energies of charged defects inside the oxide by 0.07 to 0.21 eV in HfO₂ (four cases, averaging 3.5% of their mean size) and by 0.4 to 0.5 eV in SiO₂ (three, 23%). It moved two in amorphous Al₂O₃ by −0.1 and +0.7 eV, the second of which had rebuilt the small cell's glass, and two at an interface by up to 0.06 eV. A harder search, from other random starts, agreed within 0.02 eV in 22 of 23 sampled cases, and lowered one O vacancy in a glass by 1.4 eV (23%). Both used only PET-MAD. Further starts from another learned potential lowered 5 of 50 cases by over 0.1 eV, by a median of 0.4 eV (19%) and up to 4.8, and the method says whether this case had those. No search annealed, so a lower form can still be missed, above all in a glass.", "notes": ["In HSE06 and r²SCAN the bonding also changed over 5 Å from the defect (6 bonds), which is particular to this model, and the bands' shifts include that dipole. Atoms there moved by up to 1.1 Å, so in another cell the energy could differ by half an eV or more.", "Only places within 3 to 4 Å of one void were tried."], "conventions": "A formation energy exchanges atoms with O₂ molecules. Edges and peaks count from the Fermi level, and the near atoms' places from the defect, with z rising through the oxide from interface 1 to 2. The barrier runs from the Fermi level to the oxide's conduction edge, and HSE06's is for its own relaxed stack. The bands' shift fades towards a far electrode because the two are shorted. The barrier's shift follows that of the bands back to the nearer interface, and a positive one raises the electrode's effective work function. A peak is one in the density of Kohn–Sham states on the oxide's atoms near the defect, between −5 and +2.8 eV, and isn't a charge transition level. An orbital of both spins that lay wholly on those atoms would count as two states.", "formation_energy_eV": {"HSE06": -1.63, "LAK": -1.44, "r²SCAN": -1.52}, "other_charge_states_found_eV_higher": {"LAK": {"−2": 0.15}, "r²SCAN": {"−2": 0.24}}, "electron_barrier_of_the_clean_interface_eV": {"HSE06": 1.65, "LAK": 1.42, "r²SCAN": 1.39}, "shift_of_that_barrier_eV": {"HSE06": 0.11, "LAK": 0.14, "r²SCAN": 0.14}, "agreement_of_the_functionals": {"formation_energy": "the same sign in all, with a spread of 0.19 eV, or 12% of its mean size", "shift_of_the_barrier": "the same sign in all, with a spread of 0.03 eV, or 23% of its mean size"}, "relaxed_structure": {"HSE06": {"bonds_angstrom": {"O301": {"Zr132": 2.07, "Zr155": 2.07, "Zr136": 2.09}}, "new_bonds_between_host_atoms_angstrom": {"Ti105–O122": 1.79, "Ti110–O140": 1.98, "Ti118–O124": 2.08, "O122–Zr134": 2.19, "Zr132–O148": 2.22, "Zr133–O140": 2.24}, "broken_bonds_angstrom": {"N75–Ti105": 3.41, "N88–Ti118": 2.77, "N101–Ti105": 3.04, "N102–Ti105": 3.26, "N106–Ti118": 2.91, "N107–Ti118": 2.77, "Ti110–O122": 3.28, "O122–Zr133": 3.58, "O123–Zr132": 3.69, "O127–Zr132": 3.67, "Zr132–O151": 3.36, "Zr136–O140": 5.12, "O140–Zr155": 5.21}, "largest_move_of_a_host_atom_angstrom": {"within 5 Å": 3.94, "beyond": 1.09}, "near_atoms_angstrom": {"O301": [0.0, 0.0, 0.0], "Zr132": [-0.34, -1.67, -1.18], "Zr155": [-1.13, 1.19, 1.27], "Zr136": [1.53, 1.09, -0.92], "O146": [0.33, 2.5, 0.21], "O128": [1.0, -0.61, -2.33], "O151": [-2.71, 0.06, 0.47], "O152": [2.76, -0.16, 0.26], "O148": [1.06, -2.57, 0.29], "O163": [-1.25, -0.51, 2.49], "O144": [-1.63, -2.53, 0.25], "O123": [-1.62, 1.66, -2.12], "Zr160": [2.37, -1.66, 1.74], "O291": [0.63, 2.41, -2.39], "O176": [1.43, -0.52, 3.11], "O168": [0.12, 2.1, 2.77], "O141": [-2.31, 2.61, 0.18]}}, "r²SCAN": {"bonds_angstrom": {"O301": {"Zr132": 2.08, "Zr155": 2.08, "Zr136": 2.1}}, "new_bonds_between_host_atoms_angstrom": {"Ti105–O122": 1.8, "Ti110–O140": 1.97, "Ti118–O124": 2.24, "O122–Zr134": 2.21, "Zr132–O148": 2.21, "Zr133–O140": 2.22}, "broken_bonds_angstrom": {"N75–Ti105": 3.39, "N101–Ti105": 2.98, "N102–Ti105": 3.17, "N106–Ti118": 2.73, "Ti110–O122": 3.23, "O122–Zr133": 3.57, "O123–Zr132": 3.64, "O127–Zr132": 3.66, "Zr132–O151": 3.33, "Zr136–O140": 5.14, "O140–Zr155": 5.21}, "largest_move_of_a_host_atom_angstrom": {"within 5 Å": 3.97, "beyond": 1.03}}}, "other_minima_without_the_electronic_search": {"HSE06": [{"eV_higher": 0.47, "bonded_to": "four Zr"}], "r²SCAN": [{"eV_higher": 0.24, "bonded_to": "four Zr"}, {"eV_higher": 0.38, "bonded_to": "three Zr"}, {"eV_higher": 2.67, "bonded_to": "three Zr and one O"}]}, "electrons": {"HSE06": {"oxide_edges_nearest_the_defect_in_the_clean_stack_eV": {"valence": -3.55, "conduction": 1.66}, "those_edges_as_the_layer_of_defects_shifts_them_eV": {"valence": -3.46, "conduction": 1.75}, "peaks_that_it_adds_in_that_gap": "none found", "bader_electrons_gained_by_the_electrode": -1.01, "bader_charges": {"O301": -1.35, "Zr132": 2.72, "Zr155": 2.73, "Zr136": 2.74}, "their_changes_from_the_clean_stack": {"Zr132": 0.01, "Zr155": 0.01, "Zr136": -0.01}, "spin_on_the_near_atoms_muB": 0.0, "shift_of_the_oxide's_bands_eV_by_distance_from_that_interface": {"5 Å": 0.09, "9 Å": 0.07, "12 Å": 0.05, "15 Å": 0.03, "18 Å": 0.01}}, "LAK": {"oxide_edges_nearest_the_defect_in_the_clean_stack_eV": {"valence": -2.85, "conduction": 1.44}, "those_edges_as_the_layer_of_defects_shifts_them_eV": {"valence": -2.72, "conduction": 1.57}, "peaks_that_it_adds_in_that_gap": "none found", "bader_electrons_gained_by_the_electrode": -0.99, "bader_charges": {"O301": -1.35, "Zr132": 2.71, "Zr155": 2.73, "Zr136": 2.73}, "their_changes_from_the_clean_stack": {"Zr132": 0.02, "Zr155": 0.01, "Zr136": 0.0}, "spin_on_the_near_atoms_muB": 0.0, "shift_of_the_oxide's_bands_eV_by_distance_from_that_interface": {"5 Å": 0.12, "9 Å": 0.11, "12 Å": 0.08, "15 Å": 0.06, "18 Å": 0.05}}, "r²SCAN": {"oxide_edges_nearest_the_defect_in_the_clean_stack_eV": {"valence": -2.75, "conduction": 1.41}, "those_edges_as_the_layer_of_defects_shifts_them_eV": {"valence": -2.61, "conduction": 1.54}, "peaks_that_it_adds_in_that_gap": "none found", "bader_electrons_gained_by_the_electrode": -0.96, "bader_charges": {"O301": -1.33, "Zr132": 2.67, "Zr155": 2.69, "Zr136": 2.69}, "their_changes_from_the_clean_stack": {"Zr132": 0.02, "Zr155": 0.01, "Zr136": 0.0}, "spin_on_the_near_atoms_muB": 0.0, "shift_of_the_oxide's_bands_eV_by_distance_from_that_interface": {"5 Å": 0.12, "9 Å": 0.1, "12 Å": 0.08, "15 Å": 0.06, "18 Å": 0.05}}}, "run_times": ["search of the defect's forms with the learned potential PET-MAD (301 atoms): 646 s on 16 vCPUs (Intel Xeon).", "relaxation with r²SCAN (300 atoms): 106 s on 16 vCPUs (AMD EPYC).", "single point with r²SCAN, 2 runs (300 atoms): 220 to 576 s each on 32 vCPUs (AMD EPYC).", "relaxation with r²SCAN, 5 runs (301 atoms): 613 to 1,141 s each on 32 vCPUs (AMD EPYC 9755).", "relaxations with a learned potential, and not DFT (301 atoms): 13 s on one shared H100.", "relaxation with r²SCAN, 2 runs (300 to 301 atoms): 28 to 45 s each on one H100.", "single point with r²SCAN, 3 runs (301 atoms): 24 to 47 s each on one H100.", "single point with HSE06 (300 atoms): 459 s on one H200.", "relaxation with HSE06 (300 atoms): 44 s on one H200.", "single point with HSE06, 2 runs (300 to 301 atoms): 235 to 266 s each on one H100.", "relaxation with HSE06, 3 runs (300 to 301 atoms): 65 to 134 s each on one H100.", "single point with LAK (300 atoms): 577 s on 32 vCPUs (AMD EPYC).", "single point with LAK, 2 runs (301 atoms): 51 to 53 s each on one H100."]}